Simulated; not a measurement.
{"formula": "Sc2CF2", "space_group": "R-3m", "property": "effective masses", "method": {"name": "r²SCAN+rVV10 without spin–orbit coupling or phonons, as the bare bands' conductivity masses, averaged over each edge's carriers at 300 K", "program": "The DFT code and BoltzTraP2 26.3.1", "known_error": "In our tests against HSE06 with spin–orbit coupling, r²SCAN's mean masses were 8% off for the electrons of 12 semiconductors and 13% off for the holes of nine, which were mostly too light."}, "notes": ["A carrier's mass is the harmonic mean over directions.", "The distance to the next band is the least at one k-point, among the states within 0.1 eV of the edge.", "Values are capped at 50 mₑ. A heavier mass is only rough, and the interpolation's noise can make it far too light.", "Coordinates of k are in the reciprocal axes of the conventional cell.", "The remaining notes are on the crystal's structure and ground state.", "The gap in r²SCAN+rVV10 is typically 20 to 30% too narrow, by our tests."], "values": {"electron_mass_mₑ": 0.72, "electron_masses_by_direction_mₑ": {"in the ab plane": 0.51, "along c": 4.2}, "electron_density_of_states_mass_mₑ": 2.4, "effective_density_of_conduction_states_at_300_K_per_cm3": 9.5e+19, "conduction_bottom_at": "zone-boundary point k = (0, 0.5, 1)", "distance_to_the_next_conduction_band_eV": 2.58, "hole_mass_mₑ": 2.1, "hole_masses_by_direction_mₑ": {"in the ab plane": 1.4, "along c": "over 50"}, "hole_density_of_states_mass_mₑ": 5.6, "effective_density_of_valence_states_at_300_K_per_cm3": 3.3e+20, "valence_top_at": "Γ", "distance_to_the_next_valence_band_eV": 0.0}, "structure": {"cell": {"a": 3.26, "c": 21.147}, "sites": [["Sc", "6c", 0, 0, 0.3931], ["C", "3a", 0, 0, 0], ["F", "6c", 0, 0, 0.2204]], "relaxed_in": "r²SCAN+rVV10", "starting_structure": "a calculated one from the Alexandria database"}, "ground_state": {"method": "r²SCAN+rVV10", "program": "dft", "energy_above_hull_meV_per_atom": 21, "magnetic_order": "none"}, "notes_on_the_results": {"notes": ["Holes, whose edge lies at Γ: 1.42 mₑ in the ab plane and 160 along c, with a harmonic mean of 2.12. Their density-of-states mass, with all bands and valleys, is 5.60 mₑ. Two bands meet at the edge, to within 5 meV.", "The remaining notes are on the crystal's structure and ground state.", "The crystal's relaxation began in space group C2/m with 5 atoms in the primitive cell, and ended within 0.03 Å of the higher symmetry of space group R-3m.", "The crystal lies 21 meV per atom above another structure of this formula, one from our own calculations in space group P-3m1."]}, "run_times": {"this_property": ["r²SCAN+rVV10 single point with band energies, 5 runs (5 atoms, 144 k-points): from 8 s (bands at 213 k-points) to 9 s (bands at 320 k-points) on 4 vCPUs (AMD EPYC), summing to 41 s.", "BoltzTraP2, band interpolation and Boltzmann transport (5 atoms, 3 bands, 735 irreducible k-points): 19 s on 4 vCPUs (AMD EPYC).", "Together these used 4.0 vCPU-minutes."]}}